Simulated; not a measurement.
{"formula": "TbHoO2(CN2)", "space_group": "P3m1", "property": "refractive index and optical absorption", "method": {"name": "r²SCAN by independent particles, moved to HSE06's gap, without excitons, local fields, phonons or spin–orbit coupling", "program": "our DFT code", "known_error": "We have no test with 4f electrons held in the core, and in our tests on 54 other crystals with direct gaps over 1.2 eV, it missed the refractive index measured below the gap by 3% on average."}, "notes": ["The remaining notes are on the crystal's structure and ground state.", "Tb and Ho are calculated as trivalent, with their 4f electrons held in the core, so those moments and levels are left out. Their PAW files are pslibrary's, regenerated with an added f projector that was set by agreement with VASP.", "Tb's filled 4f level can really lie above the anions' bands, and narrow the gap greatly.", "The gap in r²SCAN is usually too narrow, unless a real 4f level lies inside it."], "values": {"refractive_index_at_long_wavelengths": 1.95, "electronic_permittivity": 3.81, "refractive_index_at_589_nm": 1.99, "refractive_index_at_589_nm_by_polarisation": {"across c": 1.86, "along c": 2.22}, "birefringence_at_long_wavelengths": 0.322, "birefringence_at_589_nm": 0.352, "abbe_number": 38, "onset_of_direct_absorption_at_1_per_μm_eV": 5.95, "onset_above_band_gap_eV": 0.78, "onset_of_direct_absorption_at_10_per_μm_eV": 6.29, "direct_absorption_at_589_nm_per_μm": 0, "efficiency_of_an_ideal_solar_cell_0.5_μm_thick_by_direct_absorption_percent": 0.0}, "structure": {"cell": {"a": 3.707, "c": 8.156}, "sites": [["Tb", "1a", 0, 0, 0], ["Ho", "1b", "1/3", "2/3", 0.3543], ["C", "1c", "2/3", "1/3", 0.6759], ["O", "1a", 0, 0, 0.2822], ["O", "1b", "1/3", "2/3", 0.077], ["N", "1c", "2/3", "1/3", 0.5255], ["N", "1c", "2/3", "1/3", 0.8264]], "relaxed_in": "r²SCAN", "starting_structure": "a calculated one from the Open Quantum Materials Database"}, "ground_state": {"method": "r²SCAN", "program": "our DFT code", "energy_above_hull_meV_per_atom": 1, "magnetic_order_without_4f_moments": "none"}, "notes_on_the_results": {"notes": ["Every transition is moved up by 0.83 eV, which makes the least direct gap 5.18 eV, as in HSE06. That is also its band gap.", "The transition across r²SCAN's least direct gap, at Γ, is forbidden or nearly so: its Kane energy 2|p|²/m is under 0.01 eV. The first transition at that point whose mean Kane energy is 1 eV or more lies 0.82 eV higher.", "Direct absorption that is under 1 per μm, but can still matter in a thick piece, begins at the least direct gap of 5.18 eV.", "Some polarisation reaches 1 per μm at 5.92 eV, and at 6.01 eV all of them do, a spread of 0.09 eV. By axis, it is first reached at 6.01 eV across c and 5.92 eV along c.", "Up to 12 eV, the mean ε₂, smoothed by 0.1 eV, has peaks of 6.7 at 7.5 eV, 6.7 at 8.5 eV, 4.3 at 10.7 eV and 4.4 at 11.7 eV.", "Local fields, which are strong in a molecule or a molecular ion, would lower the index most along its bonds, and can halve the birefringence, though they hardly changed a carbonate's. The 4f electrons of Tb and Ho are held in the core, so every transition from or to them is missing, and the real crystal can absorb light below these onsets.", "The onsets share the error of HSE06's gap. In our tests on crystals other than halides to which it gave 4 to 6 eV, HSE06 missed 14 measured band gaps by 0.4 eV on average, nearly always too narrow, and 28 edges of absorption by as much, either way."]}, "run_times": {"this_property": ["Our DFT code, HSE06 single point with band energies (7 atoms, 75 k-points, bands at 5 k-points): 40 s on 16 vCPUs (Intel Xeon).", "Our DFT code, r²SCAN single point with independent-particle optics (7 atoms, 243 k-points, 56 bands, k·p interpolation between the k-points): 17 s on 4 vCPUs (AMD EPYC).", "Our DFT code, r²SCAN single point with independent-particle optics (7 atoms, 243 k-points, 1 k-point for the optics, 23 empty bands): 7 s on 4 vCPUs (AMD EPYC).", "Together these used 12 vCPU-minutes."]}}